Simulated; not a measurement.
{"formula": "TlCuNpBr6", "space_group": "P-31c", "property": "Bader charges", "method": {"name": "r²SCAN+U+rVV10 (U = 3 eV on Cu), with Bader's analysis of the density", "program": "our DFT code", "known_error": "In our tests on over 100 crystals, our DFT code's and VASP's mean charges of an element differed by 0.01 e in the median, and by about 0.3 e at most, in perchlorates, where our DFT code's match a calculation with all the electrons."}, "notes": ["A Bader charge is not an oxidation state: in a salt it's usually smaller, and in an alloy it also counts how the atoms share the space.", "Our own script averages the atoms' charges, and gives any maximum of the density on a bond between two like atoms of a non-metal or metalloid to those atoms.", "The values leave out spin–orbit coupling.", "The remaining notes are on the crystal's structure and ground state.", "A partly filled 5f shell has several states in r²SCAN, and a calculation can end in one that is up to 0.1 eV per atom above the lowest, with another gap and another ranking of the magnetic orders.", "The ground state's moments on neptunium are the spins alone, without the orbital moments that spin–orbit coupling brings. The real moments on neptunium, and their order, may be quite different, or they may vanish.", "r²SCAN puts the filled 5f levels of neptunium too high and the empty ones too low, so the real gap may be much wider than r²SCAN's, as it was by 1.5 to 2 eV in our tests of three dioxides.", "r²SCAN+U+rVV10 can choose the wrong magnetic order, or give one to a crystal that really has none."], "caution": "The crystal's structure or ground state is in some doubt; see the notes after the results.", "structure": {"cell": {"a": 6.934, "c": 14.385}, "sites": [["Tl", "2b", 0, 0, 0], ["Cu", "2c", "1/3", "2/3", 0.25], ["Np", "2d", "2/3", "1/3", 0.25], ["Br", "12i", 0.0101, 0.3685, 0.1395]], "relaxed_in": "r²SCAN+U+rVV10 (U = 3 eV on Cu)", "starting_structure": "a calculated one from the Alexandria database"}, "values": {"mean_charges_e": {"Tl": 0.72, "Cu": 0.61, "Np": 2.14, "Br": -0.58}, "mean_basin_volumes_Å3": {"Tl": 32.2, "Cu": 13.4, "Np": 19.6, "Br": 38.0}}, "ground_state": {"method": "r²SCAN+U+rVV10", "program": "our DFT code", "energy_above_hull_meV_per_atom": 56, "magnetic_order": "ferromagnetic", "kind_of_order_is_decided_in_this_method": false}, "notes_on_the_results": {"notes": ["The basins leave out 2% of the cell, where the density is under 0.001 electrons per bohr³.", "The remaining notes are on the crystal's structure and ground state.", "The magnetic order is undecided, since the lowest states are too close to rank with confidence."]}, "run_times": {"this_property": ["Our DFT code, r²SCAN+U+rVV10 single point with Bader charges (18 atoms, 75 k-points, spin-polarised): 34 s on 16 vCPUs (AMD EPYC)."]}}